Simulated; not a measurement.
{"formula": "Ce3AlTiS7", "space_group": "P6_3", "property": "lattice thermal conductivity", "of": {"temperature_K": 600}, "method": {"name": "the phonons' Boltzmann equation with three-phonon, four-phonon and isotope scattering but none by spins, and wave-like tunnelling between branches, on forces from r²SCAN", "program": "The DFT code, phono3py 4.13 and FourPhonon 1.3, with our own scripts for the force constants", "known_error": "Our test against measurement left out runs that failed such a check."}, "notes": ["The crystal is taken as perfectly ordered, and any mixing of its elements on one kind of site, as in a solid solution, would usually lower the conductivity, and greatly if their masses differ widely.", "The forces are those of the ferromagnetic state that was calculated, at 0 K. Heat that the spins carry is left out, and so is their scattering of phonons. That scattering would lower the lattice's part, above all where the spins are disordered. In our test at 300 K, MnF₂, MnO and MnTe, and NiO and Fe₂O₃ with a U, came out at 0.7 to 1.4 times their measured conductivities, but Cr₂O₃ at 3.4 times.", "An element's sites are numbered in the order in which the structure lists them.", "Wavevectors q are in the reciprocal axes of the conventional cell.", "The remaining notes are on the crystal's structure and ground state.", "r²SCAN leaves the 4f electron of trivalent Ce at the Fermi level, which can make an insulator a metal. A partly filled 4f shell has several states in r²SCAN, and a calculation can end in one that is up to 0.1 eV per atom above the lowest.", "Beside the open 4f shell of trivalent Ce, Eu or Yb, the gap in r²SCAN usually opens at the 4f levels, and was 4 to 8 times too narrow in our tests on five oxides.", "r²SCAN can choose the wrong magnetic order, or give one to a crystal that really has none."], "caution": "Some of these results are doubtful; see the notes after them.", "structure": {"cell": {"a": 10.012, "c": 6.268}, "sites": [["Ce", "6c", 0.1491, 0.3776, 0], ["Al", "2b", "1/3", "2/3", 0.4245], ["Ti", "2a", 0, 0, 0.3288], ["S", "2b", "1/3", "2/3", 0.7813], ["S", "6c", 0.0933, 0.2289, 0.5812], ["S", "6c", 0.0976, 0.5755, 0.2805]], "relaxed_in": "r²SCAN", "starting_structure": "a calculated one from the Materials Project"}, "values": {"conductivity_W_per_m_K": null}, "ground_state": {"method": "r²SCAN", "program": "dft", "energy_above_hull_meV_per_atom": 0, "magnetic_order": "ferromagnetic", "kind_of_order_is_decided_in_this_method": false}, "notes_on_the_results": {"notes": ["Those differ slightly, which adds to the error of any difference between the runs, and can by itself fail a check.", "The conductivity isn't settled, since the fitted force constants miss the cubic forces by 25.6%, where the limit is 25%. That is a failure of the fit, which in a magnet or a metal can come of the electrons changing their state as the atoms move.", "The solution itself came to 0.79 W/(m K), as a mean over directions. That and the figures below may be far off, and count as no values. The force constants were fitted to the forces in 56 randomly displaced supercells, without the long-range forces of Born charges, for which the crystal's gap in r²SCAN is too narrow.", "By direction, the solution came to 0.63 W/(m K) in the plane of a and b, and 1.09 along c.", "The heat capacity is 1.78 MJ/(m³ K). In displacements as large as classical thermal motion's, the cubic forces are 26% of the harmonic ones. The strongest bonds set that figure, which says little of a loosely held atom. Over all the modes, most of which carry little heat, the phonons' widths are on average 4.2% of their frequencies. Four-phonon collisions make 6% of the scattering of those that carry the heat.", "Half of the heat is carried by phonons below 39 cm⁻¹, and nine tenths below 119, in a spectrum that reaches 466 and whose widest gap runs from 356 to 426. Half is carried by free paths of over 9.7 nm, in modes that hold 0.62% of the heat capacity. Half is carried by phonons that are faster than 2.2 km/s, and half by those that live longer than 4.6 ps. These medians follow whichever modes still carry the heat, so more scattering can raise them.", "By frequency, in steps of 20 cm⁻¹ from zero, the shares of the heat are 10, 42, 21, 9, 4, 5, 2, 2 and 1%, with 4% above 180. By branch, counted from the lowest at each wavevector, the first 6 carry 23, 27, 20, 4, 2 and 2%, and the other 66 together 23%.", "These are the 8 modes with the largest shares of the heat on this mesh of 225 wavevectors, each with its number of equivalent wavevectors, its frequency, speed and lifetime, and their joint share: branch 2 at q = (1/5, 0, 0), ×6, 22 cm⁻¹, 2.8 km/s, 12 ps, 6.6%; branch 3 at q = (1/5, 0, 1/9), ×12, 43 cm⁻¹, 3.4 km/s, 4.9 ps, 6.4%; branch 3 at q = (1/5, 0, 0), ×6, 33 cm⁻¹, 3.5 km/s, 6.2 ps, 5.3%; branch 3 at q = (0, 0, 1/9), ×2, 25 cm⁻¹, 4.3 km/s, 15 ps, 5.1%; branch 2 at q = (1/5, 0, 1/9), ×12, 25 cm⁻¹, 2.4 km/s, 6.7 ps, 4.5%; branch 1 at q = (1/5, 0, 1/9), ×12, 22 cm⁻¹, 2.1 km/s, 7.9 ps, 4.1%; branch 1 at q = (1/5, 0, 0), ×6, 19 cm⁻¹, 2.2 km/s, 10 ps, 3.7%; branch 1 at q = (1/5, 0, 2/9), ×12, 33 cm⁻¹, 2.6 km/s, 5.6 ps, 3.3%. The modes nearest Γ also stand for the longer waves that the mesh misses, so their shares, and those of the lowest frequencies, depend on the mesh.", "It would be 5% higher without four-phonon scattering, 1% higher with one isotope of each element, and the same by relaxation times. Tunnelling between modes gives 30% of it, or 0.23 W/(m K), which is left out of the shares of the heat above. Our own correction for the longest sound waves, which phono3py's mesh samples poorly, gives 12% of the conductivity. In grains of 100 nm, whose walls scatter every phonon, it is 0.71 W/(m K), or 90% as much. That includes 0.23 W/(m K) of tunnelling, which was calculated again with the walls' scattering added to the modes' widths. Of the heat in those grains, tunnelling aside, half is carried below 42 cm⁻¹ and nine tenths below 126, and the lowest three branches carry 64%. With tunnelling, the conductivity within such a grain is 0.58 W/(m K) along a, 0.58 along b and 0.96 along c. Tunnelling isn't calculated again for the mean values without four-phonon scattering and with one isotope of each element, but is held at 0.23 W/(m K).", "By the fitted force constants, the lowest optical mode at Γ is 48 cm⁻¹, moving the atoms mostly perpendicular to c, with 87% of its kinetic energy on Ce and 13% on S; and the lowest mode of the waves that double the cell, at M, is 35 cm⁻¹, moving the atoms mostly perpendicular to c, with 76% of its kinetic energy on Ce and 21% on S (12% on S3). Under 40 cm⁻¹ the fit can be off by tens of cm⁻¹, and can hide a weak instability. A mode can be low because its atoms are heavy, so these shares needn't show which atom is held most loosely.", "At 600 K its phonons are strongly damped. Heat then also shifts their frequencies, which is left out, and can change the value by a third or more.", "Its stability wasn't tested further by a spectrum from frozen waves.", "The remaining notes are on the crystal's structure and ground state.", "The magnetic order is undecided, since an order that lay near or below parallel spins in rougher runs has no final run on this structure.", "A distortion to a lower symmetry strains the crystal by up to 0.3% and shifts atoms by up to 0.04 Å, which is averaged out in the structure that is given."]}, "run_times": {"this_property": ["Drawing of randomly displaced supercells: 3 s on 4 vCPUs (AMD EPYC).", "r²SCAN single point, 60 runs (spin-polarised): from 6.3 min (72 atoms, 12 k-points) to 41 min (120 atoms, 24 k-points) on 16 vCPUs, summing to 19 h.", "r²SCAN single point (120 atoms, 24 k-points, spin-polarised): 31 min on 32 vCPUs (AMD EPYC).", "r²SCAN single point, with its SCF unconverged (120 atoms, 12 k-points, spin-polarised): 2.6 h on 16 vCPUs (AMD EPYC).", "r²SCAN single point (120 atoms, 12 k-points, spin-polarised): 14 h on 32 vCPUs (Intel Xeon).", "phono3py and FourPhonon, phonon Boltzmann transport with three-phonon scattering and randomly sampled four-phonon processes, after a fit of force constants to given forces (24 atoms, 225 three-phonon q-points): 2.9 min on 16 vCPUs (AMD EPYC).", "Together these used 822 vCPU-hours."]}}